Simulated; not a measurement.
{"formula": "Rh2Bi3", "space_group": "R-3c", "property": "Bader charges", "method": {"name": "r²SCAN, with Bader's analysis of the density", "program": "our DFT code", "known_error": "In our tests on over 100 crystals, our DFT code's and VASP's mean charges of an element differed by 0.01 e in the median, and by about 0.3 e at most, in perchlorates, where our DFT code's match a calculation with all the electrons."}, "notes": ["A Bader charge is not an oxidation state: in a salt it's usually smaller, and in an alloy it also counts how the atoms share the space.", "Our own script averages the atoms' charges, and gives any maximum of the density on a bond between two like atoms of a non-metal or metalloid to those atoms.", "Electrons between the atoms, as in an electride, count as an atom's unless the density has a maximum there.", "The values leave out spin–orbit coupling."], "structure": {"cell": {"a": 6.969, "c": 17.209}, "sites": [["Rh", "12c", 0, 0, 0.1652], ["Bi", "18e", 0.3377, 0, 0.25]], "relaxed_in": "r²SCAN", "starting_structure": "a calculated one from the Alexandria database"}, "values": {"mean_charges_e": {"Rh": -0.53, "Bi": 0.35}, "mean_basin_volumes_Å3": {"Rh": 19.8, "Bi": 27.0}}, "ground_state": {"method": "r²SCAN", "program": "our DFT code", "energy_above_hull_meV_per_atom": 66, "magnetic_order": "none"}, "notes_on_the_results": {"notes": ["The remaining notes are on the crystal's structure and ground state.", "The crystal's relaxation began in space group C2/c with 10 atoms in the primitive cell, and ended within 0.03 Å of the higher symmetry of space group R-3c."]}, "run_times": {"this_property": ["Our DFT code, r²SCAN single point with Bader charges (10 atoms, 7×7×7 k-mesh): 19 s on 16 vCPUs (Intel Xeon)."]}}